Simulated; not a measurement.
{"film": "Al3Ti", "face": "Al₃Ti(110)", "precursor": "TiCpCl3", "co_reactants": ["Al(CH3)2Cl", "H2"], "abbreviations": {"CpH": "cyclopentadiene, C5H6", "Cp": "cyclopentadienyl, C5H5"}, "about": "A calculated cycle of thermal atomic layer deposition (ALD), in growth on one face of the film itself, so it says nothing of nucleation on another material. Its values are calculated, and use a measurement only where they say so. The precursor and the process may never have been tried, and volatility wasn't calculated. * marks an adsorbed species, (g) a gas and (s) a solid. Formulas show which atoms are joined, and no multiple bonds.", "caveat": "In rev-vdW-DF2's tests of this slab with Cl, CO and an adatom, a finer k-mesh than the energies' moved an energy of adsorption by up to 0.03 eV (1.9%), a wider cell (where the site was the same) by 0.007 eV (0.5%), and more held layers by 0.07 eV (4.5%), where the percentages are of those energies' mean size.", "series": ["Thermal ALD on Al₃Ti(110) with Al(CH3)2Cl and then H2, in which the metal's precursor changes", "Thermal ALD on Al₃Ti(110) from TiCpCl3, in which the co-reactant changes", "Thermal ALD from TiCpCl3 and Al(CH3)2Cl and then H2, in which the film or its face changes"], "conditions": "TiCpCl3 at 10 Pa for 2 s, then Al(CH3)2Cl at 100 Pa for 10 s, then H2 at 100 Pa for 10 s, each followed by 5 s in vacuum. Single Al(CH3)2Cl units are in equilibrium with larger molecules, which are taken to land as such units with no barrier.", "method": {"slab": "The slab was cut from the crystal at rev-vdW-DF2's lattice (a = 3.833, c = 8.610 Å), and is 8.1 Å thick, with its lowest 57% of atoms held and Al outermost. In rev-vdW-DF2 it had the lowest surface energy of 23 endings of 9 low-index faces that aren't polar, each in its smallest cell, at chemical potentials midway between those of the film's equilibria with its two neighbouring solids.", "dft": "Plane-wave PAW DFT in our DFT code. Each adsorbed fragment and each step was calculated alone on a slab about 11 to 14 Å wide. Learned potentials proposed poses and paths, and rev-vdW-DF2 gave the structures and the adsorbates' harmonic vibrations. r²SCAN+rVV10, optB88-vdW and RPBE are single points on those. optB88-vdW is close kin to rev-vdW-DF2, so their agreement shows little. RPBE has no dispersion, and can leave a molecule unbound on those structures, which acts as a false barrier to its landing, so its kinetics means little for bulky precursors.", "network": "The steps were listed by rule: the loss of each ligand, the scissions of small fragments, chosen transfers of H and of ligands, and the ways to volatile products. A step outside that list may be faster. A metal complex or silane that any of our cycles doses is taken only in the pose in which it lands, even where a step makes it on the face. Some have a form that is lower by 0.2 to about 2 eV, so such a step can be far too slow. A larger ligand breaks down only by the one or two routes that a rough search with the learned potential PET-MAD found easiest, and takes H in one order. That choice matters: for one Ru precursor, adding other cycles' carbon fragments cut the growth 7 to 600 times, and the precursor's own deposition thousands of times. The co-reactant by itself runs on all this cycle's steps, which depend on the precursor's ligands, so its own deposit, and whether growth counts as self-limited, can differ greatly between cycles on one face.", "rates": "Harmonic transition-state theory, on the adsorbates' own modes less a saddle's lowest, with those under 50 cm⁻¹ raised to that, and ideal gases with their full entropy. There's no tunnelling, and equivalent paths count once. Diffusion and a molecule's landing in its adsorbed state are assumed to have no barrier. An atom joins or leaves a solid, with no barrier, as a bare adatom. On a flat face a lone one usually lies well above the solid, so the last ligand may leave more easily at a real step or island. A metal atom can also do so with one of the face's O, as at a kink, and in a further run with one halogen. Either can give etching, which may or may not be real. Where DFT's layers of a compound film's own elements, or of Al or Zn, gather into islands, atoms also pass straight between those and the solids, which can speed etching as well as growth, though a step's values are a lone adatom's. Other atoms first have to leave theirs.", "simulation": "Our own mean-field rate equations, with 15 sites a nm² and nothing fitted to measurements, ran from the clean face for up to 100 cycles. Residues can go on building up for thousands, so even a growth that isn't marked as still changing may later fall, or stop. By-products never return, one with a metal, Si or B but no C or H leaves no faster than its vapour pressure in that functional allows (where it isn't also a reactant, and the calculated solids and 100 Pa of O2 can make it up; RPBE's is often many powers of ten above the others', and can give false etching), and the face keeps its structure. In a cycle, residues stay on top and block the face, and a solid that their chemical potentials favour is only noted. The precursor was also run by itself, on the steps that all its cycles on this face share, and once more with its metal's carbides, nitrides, oxides and phosphides free to grow and one atomic layer of the film within reach. Any carbon of its own can also become graphite, with no barrier, in a third such run, and in no other. In those three its own O, and its N except on a nitride, are crowded as its other fragments are. No other solid has a surface of its own, so the model can miss the growth of an oxide that ends a real window. The cycles ended sooner only where they repeated exactly, or were very slow to integrate. Any others are marked as still changing if their deposit varied by over 5% plus 0.005 atoms a nm² in the last 30, unless they swing. A swing's mean can depend on the time steps. The metal and each calculated compound of the film's two elements can grow, with no barrier to nucleation or to mixing, though a bare metal atom reaches a compound only through its pure solid, and one atomic layer of the earlier film can react in each cycle, or in the whole of a reactant's run by itself. Many windows rest on that depth. Bare foreign adatoms that are under 1e-20 a site name no solid, unless the face also holds islands of them, or bare carbon chains.", "crowding": "A fragment's binding weakens as in DFT's layers of it, or of one with the same two or more atoms other than H, and steeply beyond the densest, which a small cell can make too sharp for a large ligand. Any other, and NH3, is raised by the layer's spreading pressure times its van der Waals footprint, and if it's volatile by at most its binding. Any attraction in DFT's layers is left out, unless single atoms gather into islands. A gas with a calculated vapour pressure counts as volatile above 1e-4 Pa, a sharp switch that can itself start or stop the growth. Only this cycle's own layers lend their curves, so another cycle on this face may crowd the same fragment differently. A molecule that may lie on top of the layer takes almost no room, so one that evaporates slowly can pile up past a layer. A metal complex's saddle is raised as its reactants are, and any other by the mean of its two sides. There are no hydrogen bonds between unlike species, so NH3 and H2O are hindered too much. In 5678 of our rev-vdW-DF2 calculations of a fragment or a saddle in a layer of another, made after this rule was chosen, the mean rise was 0.52 eV, and 0.80 eV by this rule, whose mean error was 0.50 eV (77% of the rises' mean size). 40% of those layers were of O, CO, Cl or F, and 75% on pure metals. A full layer can jam, since a step's products need their whole size in it, which can give a false lack of growth. Growth can be very sensitive to those sizes: making one residue 7% smaller cut one cycle's a hundredfold, and giving fragments that differ only in H their own sizes, in place of one, moved some onsets by over 200 K, in several functionals alike. The model also assumes that H crowds only H, that bare metal atoms crowd only each other, that a co-reactant's own O, N, halogen, Si, B, Al or Zn species crowd only each other (but for O beside a halide or oxide precursor), and that all the rest crowd each other. In DFT's layers those groups do crowd each other. The assumption stands in for a real layer's defects and for reactions on top of it, so the groups' amounts can add up to more than a real face holds. One further run has a single group. Where a layer was calculated in two cells, and its lone fragment binds more strongly in the wider one than in the narrower, that gain is left out, as is any smaller repulsion."}, "checks_against_measurements": ["This model missed our pass mark against published processes (70% of each outcome right, and temperatures within 50 K, better than guessing their median and 75% in order). So did an earlier version, whose cases guided its changes. It ran at its own doses, on flat faces, and is fitted to no case, but wasn't built blind to any. Growth counted, self-limited or not, at any temperature that the paper tried, unless one foreign solid stayed favoured. The figures are rev-vdW-DF2's. Its new cases are too few for a pass. Of 6 processes that grew the metal, it grew it in 3, but all of those are just old cases with one more dose. In 6 that grew an oxide or a nitride, it grew no metal, but nothing else either. For 7 precursors, its temperatures of decomposition were a mean 219 K from the published ones (42% of the absolute temperature; +162 K with its sign), or 120 K (23%; +40 K) if their carbon can become graphite, against 85 K for guessing their median. Many of the published ones are only upper bounds, and one is disputed. On the old cases, which are no test of the changes, it grew the metal in 19 of the 24 that did (RPBE in 4, and rev-vdW-DF2 in 2 if every adsorbate crowds every other), and wrongly in 3 of the 11 that didn't. It was off by 78 K (16%; +58 K) in 18 lowest reported temperatures of growth, against 47 K for guessing, and by 267 K (50%; +255 K) in 8 of decomposition, or 126 K (24%; +37 K) with graphite, against 86 K. Most of the processes that grew the metal burn the ligands of Ru, Rh or Ir, and none confirms the model's growth from a chloride, or of a silicide or an aluminide.", "Against the tabulated enthalpies of 26 whole reactions of 12 precursors (halides, carbonyls and RuO₄), for each molecule of precursor, the mean absolute error was 1.57 eV (47% of the mean size) in rev-vdW-DF2, 1.59 (47%) in r²SCAN+rVV10, 1.94 (57%) in optB88-vdW and 1.76 (52%) in RPBE. Every one was too far uphill in every method, so the methods' spread doesn't show this error. VASP repeated three of them in all but RPBE, and was a further 0.05 to 0.36 eV uphill (2% to 13% of the error). In rev-vdW-DF2, 93 differences between them of over 0.3 eV (5.1 on average) were 15% off, and 95% had the right sign. So rev-vdW-DF2 missed our pass mark (0.5 eV and 15%). For 3 that burn two precursors' ligands, the mean absolute error was 5.53 eV (8.9% of the mean size) in rev-vdW-DF2, 4.46 (7.1%) in r²SCAN+rVV10, 5.67 (9.1%) in optB88-vdW and 4.88 (7.8%) in RPBE. So rev-vdW-DF2 missed our pass mark (the same).", "Against 15 barriers of small molecules on Ru, Rh, Ir and NiAl, derived from measurements (three are those of functionals that match molecular beams, one of them RPBE), the mean absolute error was 0.41 eV (46% of the mean size) in rev-vdW-DF2, 0.50 (55%) in r²SCAN+rVV10, 0.35 (39%) in optB88-vdW and 0.16 (18%) in RPBE. On average rev-vdW-DF2 put the 7 from the gas 0.56 eV (77%) too low, the 5 splittings on the surface 0.29 eV (31%) too low and the 3 recombinations 0.28 eV (22%) too high. In rev-vdW-DF2, 29 differences between them of over 0.2 eV (0.87 on average) were 58% off, and 86% had the right sign. So rev-vdW-DF2 missed our pass mark (0.2 eV and 25%, with differences under 50% off and 85% right in sign). RPBE met it. Trends between faces are barely tested. No measured case had a halogen, a precursor or a large ligand, or was on Mo or a silicide.", "Against 9 binding energies of H, O and small molecules on Ru, Rh and Ir, derived from measurements, the mean absolute error was 0.33 eV (29% of the mean size) in rev-vdW-DF2, 0.49 (43%) in r²SCAN+rVV10, 0.33 (29%) in optB88-vdW and 0.29 (25%) in RPBE. In rev-vdW-DF2, all of them were too strong. RPBE's error is mostly that of NH₃ and two alkanes, which it binds too weakly or not at all. In rev-vdW-DF2, 7 differences between them of over 0.2 eV (0.61 on average) were 25% off, and 100% had the right sign. So rev-vdW-DF2 missed our pass mark (0.2 eV and 25%, with differences under 50% off and 85% right in sign). Trends between faces are barely tested. No measured case had a halogen, a precursor or a large ligand, or was on Mo or a compound."], "this_network": {"fragments": 79, "steps": {"with a saddle": 109, "with no saddle on their lowest proposed path": 4, "with an estimated top": 6, "dropped, since a fragment of theirs falls apart by itself": 2}, "layers": 13}, "how_steps_are_given": "Each functional's list is the reaction energy and the barrier (electronic, in eV), and log10 of the rate constant per second at 200, 300 and 400 °C. All are for the bare face, and count from reactants that lie apart, so crowding changes them. A rate is the constant times each reactant's coverage, and a landing's is for one site at its dose's pressure. The bonds and the prefactor are rev-vdW-DF2's, and the prefactor goes with the electronic barrier at 300 °C. The lists of fastest steps rank only scissions, chosen transfers and desorption, and not additions or most other reverse steps, which may be faster.", "cycle": {"simulation": "rev-vdW-DF2's at 650 °C", "outcome": "self-limited growth, with solid TiC favoured", "route": "One closed route along that cycle's net flows, for one unit of Al3Ti. Others run beside it, so its net reaction needn't be the balance.", "net": {"reaction": "TiCpCl3(g) + 12 Al(CH3)2Cl(g) + 5 H2(g) → Al3Ti(s) + 6 Al(CH3)Cl2(g) + 3 AlCl(g) + 23 CH3(g)", "electronic energy, and free energy at 200, 300 and 400 °C with each gas at 1 bar, in eV": {"rev-vdW-DF2": [44.05, 33.09, 31.11, 29.14], "r²SCAN+rVV10": [40.94, 29.98, 27.99, 26.03], "optB88-vdW": [43.74, 32.78, 30.79, 28.83], "RPBE": [40.37, 29.41, 27.42, 25.46]}, "agreement": "The functionals agree on the sign at 300 °C, where they differ by up to 3.69 eV, or 13% of its mean size.", "by_other_methods": {"about": "Enthalpy at 298 K, partly from measurement. The gases and the solid's free atoms are in each method, in Gaussians, with rev-vdW-DF2's vibrations. The atoms condense by their elements' measured enthalpies of sublimation (CRC Handbook, 2000), and a compound forms from its elements in rev-vdW-DF2. It has no spin–orbit coupling, whose lowering of a heavy atom would put deposition further downhill. No rate or simulation uses it. Against the tabulated enthalpies of 12 reductions of gaseous halides and oxides by H₂, the mean absolute error was 0.46 eV (20% of the mean size) in ωB97M-V, 0.55 (23%) in ωB97M(2) and 0.35 (15%) in CCSD(T). So ωB97M-V missed our pass mark (0.5 eV and 15%). On the 26 reactions by which the slabs' methods were checked, the mean absolute error was 0.72 eV (21% of the mean size) in ωB97M-V, 0.85 (25%) in ωB97M(2) and 0.32 (9.4%) in CCSD(T). On the 3 that burn ligands, the mean absolute error was 1.68 eV (2.7% of the mean size) in ωB97M-V, 1.68 (2.7%) in ωB97M(2) and 0.32 (2.1%) in CCSD(T) (on the 1 that gave a value). No scored case had Rh or Ir.", "enthalpy_at_25_°C_eV": {"CCSD(T)": 41.78, "ωB97M-V": 42.33, "ωB97M(2)": 42.97}}}, "doses": [{"dose": "TiCpCl3", "sum": "TiCpCl3(g) + 6 Al* → Al3Ti(s) + 3 AlCl(g) + 5/3 CCC* + 5/2 H2(g)", "steps": [{"step": "TiCpCl3(g) → TiCpCl3*", "rev-vdW-DF2": [-0.92, 0.0, 3.7, 3.7, 3.7], "r²SCAN+rVV10": [-1.12, 0.0, 3.7, 3.7, 3.7], "optB88-vdW": [-1.07, 0.0, 3.7, 3.7, 3.7], "RPBE": [-0.1, 0.0, 0.4, 0.4, 0.5]}, {"step": "TiCpCl3* → TiCpCl2* + Cl*", "rev-vdW-DF2": [-0.87, 8.9, 9.5, 9.9], "r²SCAN+rVV10": [-0.87, 0.4, 7.8, 8.6, 9.1], "optB88-vdW": [-0.75, 9.0, 9.5, 9.9], "RPBE": [-0.43, 0.58, 5.9, 7.0, 7.7], "bonds_at_the_saddle": "Ti–Cl 3.10 Å", "log10_prefactor": 12.1}, {"step": "TiCpCl2* → TiCpCl* + Cl*", "rev-vdW-DF2": [0.21, 0.3, 9.8, 10.3, 10.7], "r²SCAN+rVV10": [0.38, 0.38, 9.6, 10.1, 10.6], "optB88-vdW": [0.24, 0.31, 9.7, 10.3, 10.7], "RPBE": [0.15, 0.25, 10.3, 10.7, 11.1], "bonds_at_the_saddle": "Ti–Cl 3.31 Å", "log10_prefactor": 13.0}, {"step": "TiCpCl* → Ti(Cp)* + Cl*", "rev-vdW-DF2": [0.14, 0.38, 8.8, 9.6, 10.1], "r²SCAN+rVV10": [-0.07, 0.21, 10.7, 11.1, 11.3], "optB88-vdW": [0.13, 0.36, 9.0, 9.7, 10.2], "RPBE": [-0.11, 0.28, 10.0, 10.5, 10.9], "bonds_at_the_saddle": "Ti–Cl 3.29 Å", "log10_prefactor": 12.9}, {"step": "Ti(Cp)* → Ti(cyclo[CCHCHCHCH])* + H*", "rev-vdW-DF2": [0.64, 1.7, -4.1, -1.2, 0.8], "r²SCAN+rVV10": [0.74, 1.96, -6.8, -3.5, -1.1], "optB88-vdW": [0.63, 1.76, -4.7, -1.8, 0.3], "RPBE": [0.93, 1.9, -6.2, -3.0, -0.7], "bonds_at_the_saddle": "C–H 1.62 Å", "log10_prefactor": 13.7}, {"step": "Ti(cyclo[CCHCHCHCH])* → Ti* + cyclo[CCHCHCHCH]*", "rev-vdW-DF2": [1.87, 2.01, -7.8, -4.1, -1.4], "r²SCAN+rVV10": [1.96, 2.1, -8.7, -4.8, -2.1], "optB88-vdW": [1.81, 1.95, -7.1, -3.5, -0.9], "RPBE": [1.87, 1.95, -7.1, -3.5, -1.0], "bonds_at_the_saddle": "Ti–C 3.55 Å", "log10_prefactor": 13.6}, {"step": "cyclo[CCHCHCHCH]* → cyclo[CCCHCHCH]* + H*", "rev-vdW-DF2": [-0.14, 0.92, 4.7, 6.1, 7.1], "r²SCAN+rVV10": [-0.17, 1.07, 3.1, 4.8, 6.0], "optB88-vdW": [-0.07, 0.99, 3.9, 5.5, 6.6], "RPBE": [0.19, 1.23, 1.4, 3.4, 4.9], "bonds_at_the_saddle": "C–H 1.39 Å", "log10_prefactor": 14.2}, {"step": "cyclo[CCCHCHCH]* → CCHCHCHC*", "rev-vdW-DF2": [0.36, 0.56, 7.5, 8.5, 9.2], "r²SCAN+rVV10": [0.41, 0.64, 6.6, 7.8, 8.6], "optB88-vdW": [0.35, 0.49, 8.2, 9.1, 9.7], "RPBE": [0.61, 0.61, 6.8, 8.0, 8.9], "bonds_at_the_saddle": "C–C 2.10 Å", "log10_prefactor": 13.4}, {"step": "CCHCHCHC* → CHCHC* + CHC*", "rev-vdW-DF2": [0.39, 1.22, 0.8, 2.9, 4.4], "r²SCAN+rVV10": [0.36, 1.29, 0.0, 2.3, 3.9], "optB88-vdW": [1.16, 1.4, 3.4, 4.9], "RPBE": [0.49, 1.27, 0.2, 2.5, 4.1], "bonds_at_the_saddle": "C–C 2.16 Å", "log10_prefactor": 13.6}, {"step": "CHCHC* → CCHC* + H*", "rev-vdW-DF2": [0.21, 1.04, 3.6, 5.3, 6.5], "r²SCAN+rVV10": [1.17, 2.1, 4.1, 5.5], "optB88-vdW": [0.2, 1.07, 3.3, 5.0, 6.3], "RPBE": [0.38, 1.18, 2.0, 4.0, 5.4], "bonds_at_the_saddle": "C–H 1.58 Å", "log10_prefactor": 14.4}, {"step": "CCHC* → CCC* + H*", "rev-vdW-DF2": [-0.05, 1.43, -0.7, 1.8, 3.5], "r²SCAN+rVV10": [-0.15, 1.52, -1.5, 1.1, 2.9], "optB88-vdW": [-0.06, 1.46, -1.0, 1.5, 3.3], "RPBE": [0.0, 1.5, -1.4, 1.2, 3.0], "bonds_at_the_saddle": "C–H 1.32 Å", "log10_prefactor": 14.4}, {"step": "CHC* → CH* + C*", "times": "1/3", "rev-vdW-DF2": [0.39, 0.87, 3.9, 5.5, 6.6], "r²SCAN+rVV10": [0.35, 0.93, 3.3, 5.0, 6.2], "optB88-vdW": [0.33, 0.78, 4.9, 6.3, 7.3], "RPBE": [0.49, 0.9, 3.6, 5.3, 6.4], "bonds_at_the_saddle": "C–C 2.23 Å", "log10_prefactor": 13.2}, {"step": "CHC* → C2* + H*", "times": "2/3", "rev-vdW-DF2": [0.48, 1.13, 2.6, 4.5, 5.9], "r²SCAN+rVV10": [0.54, 1.21, 1.8, 3.8, 5.3], "optB88-vdW": [0.47, 1.1, 3.0, 4.9, 6.2], "RPBE": [0.53, 1.1, 3.0, 4.8, 6.1], "bonds_at_the_saddle": "C–H 1.83 Å", "log10_prefactor": 14.5}, {"step": "Al* + Cl* → AlCl*", "times": "3", "rev-vdW-DF2": [-0.28, 0.4, 8.4, 9.2, 9.7], "r²SCAN+rVV10": [-0.35, 0.49, 7.5, 8.4, 9.0], "optB88-vdW": [-0.28, 0.39, 8.5, 9.2, 9.7], "RPBE": [-0.33, 0.39, 8.5, 9.2, 9.7], "bonds_at_the_saddle": "Al–Cl 2.77 Å", "log10_prefactor": 12.7}, {"step": "AlCl* → AlCl(g)", "times": "3", "rev-vdW-DF2": [2.07, 2.07, -5.7, -2.0, 0.5], "r²SCAN+rVV10": [2.51, 2.51, -10.4, -6.0, -2.8], "optB88-vdW": [1.98, 1.98, -4.7, -1.2, 1.2], "RPBE": [1.78, 1.78, -2.6, 0.5, 2.7], "log10_prefactor": 16.2}, {"step": "CH* → C* + H*", "times": "1/3", "rev-vdW-DF2": [0.78, 1.22, 1.5, 3.6, 5.0], "r²SCAN+rVV10": [0.83, 1.34, 0.3, 2.6, 4.2], "optB88-vdW": [0.74, 1.19, 1.8, 3.8, 5.3], "RPBE": [0.88, 1.3, 0.7, 2.9, 4.4], "bonds_at_the_saddle": "C–H 1.82 Å", "log10_prefactor": 14.3}, {"step": "C2* + C* → CCC*", "times": "2/3", "rev-vdW-DF2": [-1.58, 0.79, 4.4, 5.9, 6.9], "r²SCAN+rVV10": [-1.74, 0.88, 3.5, 5.1, 6.3], "optB88-vdW": [-1.57, 0.78, 4.5, 6.0, 7.0], "RPBE": [-1.68, 0.93, 3.0, 4.7, 5.9], "bonds_at_the_saddle": "C–C 2.04 Å", "log10_prefactor": 12.9}, {"step": "2 H* → H2*", "times": "5/2", "note": "Its top is the highest of several saddles.", "rev-vdW-DF2": [0.25, 0.7, 6.2, 7.6, 8.6], "r²SCAN+rVV10": [0.32, 0.78, 5.4, 7.0, 8.1], "optB88-vdW": [0.21, 0.68, 6.4, 7.8, 8.8], "RPBE": [-0.02, 0.54, 7.9, 9.1, 9.9], "bonds_at_the_saddle": "H–H 0.78 Å", "log10_prefactor": 13.8}, {"step": "H2* → H2(g)", "times": "5/2", "rev-vdW-DF2": [0.05, 0.05, 11.3, 11.2, 11.1], "r²SCAN+rVV10": [0.05, 0.05, 11.3, 11.2, 11.2], "optB88-vdW": [0.06, 0.06, 11.1, 11.1, 11.0], "RPBE": [-0.01, 0.0, 11.9, 11.8, 11.6], "log10_prefactor": 11.7}, {"step": "Ti* → Ti(s)", "reaction_energy_eV": {"rev-vdW-DF2": -0.8, "r²SCAN+rVV10": -0.58, "optB88-vdW": -0.79, "RPBE": -0.67}}, {"step": "1/3 Ti(s) + Al* → 1/3 Al3Ti(s)", "times": "3", "reaction_energy_eV": {"rev-vdW-DF2": -0.56, "r²SCAN+rVV10": -0.66, "optB88-vdW": -0.54, "RPBE": -0.55}}]}, {"dose": "Al(CH3)2Cl", "sum": "12 Al(CH3)2Cl(g) → 6 Al(CH3)Cl2(g) + 6 Al* + 18 CH3(g)", "steps": [{"step": "Al(CH3)2Cl(g) → Al(CH3)2Cl*", "times": "12", "rev-vdW-DF2": [-1.05, 0.0, 4.7, 4.9, 4.8], "r²SCAN+rVV10": [-1.09, 0.0, 4.0, 4.8, 4.8], "optB88-vdW": [-1.03, 0.0, 4.5, 4.9, 4.8], "RPBE": [-0.18, 0.0, 2.1, 2.0, 1.9]}, {"step": "Al(CH3)2Cl* → Al(CH3)Cl* + CH3*", "times": "12", "note": "Its lowest proposed path had no saddle. Any further barrier is the height of a pose on that path over the lowest one.", "rev-vdW-DF2": [-0.24, 0.0, 13.0, 13.1, 13.1], "r²SCAN+rVV10": [-0.27, 0.0, 13.0, 13.1, 13.1], "optB88-vdW": [-0.25, 0.0, 13.0, 13.1, 13.1], "RPBE": [-0.39, 0.0, 13.0, 13.1, 13.1], "log10_prefactor": 13.1}, {"step": "Al(CH3)Cl* → Al(CH3)* + Cl*", "times": "6", "rev-vdW-DF2": [0.25, 0.25, 10.4, 10.8, 11.1], "r²SCAN+rVV10": [0.26, 0.26, 10.1, 10.5, 10.9], "optB88-vdW": [0.27, 0.27, 10.3, 10.8, 11.1], "RPBE": [0.19, 0.21, 10.6, 10.9, 11.2], "bonds_at_the_saddle": "Al–Cl 3.30 Å", "log10_prefactor": 13.0}, {"step": "Al(CH3)Cl* + Cl* → Al(CH3)Cl2*", "times": "6", "rev-vdW-DF2": [-0.22, 0.01, 12.3, 12.3, 12.3], "r²SCAN+rVV10": [-0.23, 0.03, 12.1, 12.1, 12.2], "optB88-vdW": [-0.23, 0.0, 12.4, 12.4, 12.4], "RPBE": [-0.14, 0.07, 11.6, 11.8, 11.9], "bonds_at_the_saddle": "Al–Cl 3.28 Å", "log10_prefactor": 12.4}, {"step": "Al(CH3)Cl2* → Al(CH3)Cl2(g)", "times": "6", "rev-vdW-DF2": [1.77, 1.77, -1.2, 1.9, 4.1], "r²SCAN+rVV10": [1.87, 1.87, -2.3, 1.0, 3.3], "optB88-vdW": [1.76, 1.76, -1.0, 2.0, 4.2], "RPBE": [0.94, 0.94, 7.7, 9.3, 10.3], "log10_prefactor": 17.5}, {"step": "Al(CH3)* → Al* + CH3*", "times": "6", "rev-vdW-DF2": [0.54, 1.08, 0.7, 2.7, 4.1], "r²SCAN+rVV10": [0.65, 1.27, -1.3, 1.1, 2.7], "optB88-vdW": [0.51, 1.08, 0.7, 2.7, 4.1], "RPBE": [0.55, 1.22, -0.8, 1.5, 3.0], "bonds_at_the_saddle": "Al–C 2.65 Å", "log10_prefactor": 12.2}, {"step": "CH3* → CH3(g)", "times": "18", "rev-vdW-DF2": [1.94, 1.94, -4.3, -0.9, 1.4], "r²SCAN+rVV10": [1.76, 1.76, -2.4, 0.7, 2.8], "optB88-vdW": [1.95, 1.95, -4.4, -1.0, 1.3], "RPBE": [1.61, 1.61, -0.8, 2.0, 3.9], "log10_prefactor": 16.1}]}, {"dose": "H2", "sum": "5/3 CCC* + 15/2 H2(g) → 5 CH3(g)", "steps": [{"step": "CCC* → C2* + C*", "times": "5/3", "rev-vdW-DF2": [1.58, 2.37, -11.4, -7.0, -4.0], "r²SCAN+rVV10": [1.74, 2.62, -14.0, -9.2, -5.9], "optB88-vdW": [1.57, 2.35, -11.2, -6.9, -3.9], "RPBE": [1.68, 2.6, -13.8, -9.1, -5.7], "bonds_at_the_saddle": "C–C 2.04 Å", "log10_prefactor": 13.8}, {"step": "H2(g) → H2*", "times": "15/2", "rev-vdW-DF2": [-0.05, 0.0, 5.8, 5.7, 5.7], "r²SCAN+rVV10": [-0.05, 0.0, 5.8, 5.7, 5.7], "optB88-vdW": [-0.06, 0.0, 5.8, 5.7, 5.7], "RPBE": [0.01, 0.01, 5.8, 5.7, 5.7]}, {"step": "C2* → 2 C*", "times": "5/3", "rev-vdW-DF2": [0.69, 1.35, -1.7, 0.9, 2.6], "r²SCAN+rVV10": [0.65, 1.41, -2.3, 0.3, 2.2], "optB88-vdW": [0.61, 1.25, -0.5, 1.8, 3.4], "RPBE": [0.84, 1.49, -3.1, -0.3, 1.6], "bonds_at_the_saddle": "C–C 2.23 Å", "log10_prefactor": 12.8}, {"step": "H2* → 2 H*", "times": "15/2", "note": "Its top is the highest of several saddles.", "rev-vdW-DF2": [-0.25, 0.45, 5.3, 6.2, 6.7], "r²SCAN+rVV10": [-0.32, 0.46, 5.3, 6.2, 6.7], "optB88-vdW": [-0.21, 0.47, 5.2, 6.0, 6.6], "RPBE": [0.02, 0.55, 4.3, 5.3, 6.0], "bonds_at_the_saddle": "H–H 0.78 Å", "log10_prefactor": 10.2}, {"step": "C* + H* → CH*", "times": "5", "rev-vdW-DF2": [-0.78, 0.44, 8.9, 9.7, 10.3], "r²SCAN+rVV10": [-0.83, 0.5, 8.3, 9.2, 9.9], "optB88-vdW": [-0.74, 0.45, 8.9, 9.7, 10.3], "RPBE": [-0.88, 0.42, 9.1, 9.9, 10.5], "bonds_at_the_saddle": "C–H 1.82 Å", "log10_prefactor": 13.6}, {"step": "CH* + H* → CH2*", "times": "5", "rev-vdW-DF2": [-0.23, 0.39, 9.4, 10.1, 10.6], "r²SCAN+rVV10": [-0.24, 0.44, 8.8, 9.6, 10.2], "optB88-vdW": [-0.27, 0.38, 9.4, 10.1, 10.6], "RPBE": [-0.42, 10.4, 11.0, 11.3], "bonds_at_the_saddle": "C–H 1.67 Å", "log10_prefactor": 13.5}, {"step": "CH2* + H* → CH3*", "times": "5", "rev-vdW-DF2": [-0.15, 0.83, 4.8, 6.3, 7.4], "r²SCAN+rVV10": [-0.12, 0.83, 4.8, 6.3, 7.4], "optB88-vdW": [-0.17, 0.91, 3.9, 5.6, 6.8], "RPBE": [-0.5, 0.79, 5.3, 6.7, 7.7], "bonds_at_the_saddle": "C–H 1.68 Å", "log10_prefactor": 13.6}, {"step": "CH3* → CH3(g)", "times": "5", "values": "as above"}]}]}, "competing_reactions": {"fastest_steps_of_each_reactant_and_ligand": {"TiCpCl3*": [{"step": "TiCpCl3* + Al(CH3)2* → TiCpCl2* + Al(CH3)2Cl*", "note": "In DFT further bonds parted beyond its top.", "rev-vdW-DF2": [-0.81, 0.0, 12.0, 11.8, 11.7], "r²SCAN+rVV10": [-0.77, 0.0, 11.4, 11.3, 11.3], "optB88-vdW": [-0.7, 0.0, 11.3, 11.2, 11.2], "RPBE": [-0.28, 0.6, 4.6, 5.7, 6.5], "bonds_at_the_saddle": "Ti–Cl 3.05 Å, Cl–Al 2.98 Å", "log10_prefactor": 11.8}, {"step": "TiCpCl3* + Al(CH3)2Cl* → TiCpCl2* + Al(CH3)2Cl2*", "note": "Its top isn't a converged saddle, but is held where a learned potential's was.", "rev-vdW-DF2": [-1.0, 0.0, 11.5, 11.4, 11.3], "r²SCAN+rVV10": [-1.0, 0.0, 12.9, 12.6, 12.3], "optB88-vdW": [-1.01, 0.0, 11.7, 11.5, 11.4], "RPBE": [-0.81, 0.24, 8.0, 8.5, 8.8], "log10_prefactor": 11.4}, {"step": "TiCpCl3* → TiCpCl2* + Cl*", "values": "as above"}, {"step": "TiCpCl3* → TiCpCl3(g)", "rev-vdW-DF2": [0.92, 0.92, 7.6, 9.1, 10.2], "r²SCAN+rVV10": [1.12, 1.12, 5.5, 7.4, 8.7], "optB88-vdW": [1.07, 1.07, 6.1, 7.9, 9.1], "RPBE": [0.1, 0.1, 13.0, 13.1, 13.1], "log10_prefactor": 17.3}], "Al(CH3)2Cl*": [{"step": "Al(CH3)2Cl* → Al(CH3)Cl* + CH3*", "values": "as above"}, {"step": "Al(CH3)2Cl* → Al(CH3)2* + Cl*", "note": "Its top isn't a converged saddle, but is held where a learned potential's was.", "rev-vdW-DF2": [-0.05, 0.0, 13.0, 12.9, 12.8], "r²SCAN+rVV10": [-0.1, 0.0, 13.0, 13.1, 13.1], "optB88-vdW": [-0.05, 0.0, 12.8, 12.7, 12.7], "RPBE": [-0.16, 0.0, 13.0, 13.0, 12.9], "log10_prefactor": 12.9}, {"step": "TiCpCl3* + Al(CH3)2Cl* → TiCpCl2* + Al(CH3)2Cl2*", "values": "as above"}, {"step": "Al(CH3)2Cl* → Al(CH3)2Cl(g)", "rev-vdW-DF2": [1.05, 1.05, 6.6, 8.4, 9.6], "r²SCAN+rVV10": [1.09, 1.09, 6.1, 8.0, 9.3], "optB88-vdW": [1.03, 1.03, 6.8, 8.5, 9.7], "RPBE": [0.18, 0.18, 13.0, 13.1, 13.1], "log10_prefactor": 17.6}], "H2*": [{"step": "H2* → H2(g)", "values": "as above"}, {"step": "H2* → 2 H*", "values": "as above"}, {"step": "H2* + Cl* → HCl* + H*", "note": "Its top is the highest of several saddles.", "rev-vdW-DF2": [1.07, 1.28, -3.1, -0.9, 0.6], "r²SCAN+rVV10": [1.09, 1.31, -3.4, -1.2, 0.4], "optB88-vdW": [1.15, 1.38, -4.1, -1.8, -0.1], "RPBE": [1.1, 1.41, -4.5, -2.1, -0.4], "bonds_at_the_saddle": "H–H 1.30 Å, H–Cl 1.42 Å", "log10_prefactor": 10.3}], "(Cp)*": [{"step": "(Cp)* → cyclo[CCHCHCHCH]* + H*", "rev-vdW-DF2": [0.5, 1.02, 3.6, 5.2, 6.3], "r²SCAN+rVV10": [0.49, 1.0, 3.8, 5.3, 6.4], "optB88-vdW": [0.48, 1.1, 2.7, 4.4, 5.6], "RPBE": [0.67, 1.22, 1.5, 3.4, 4.8], "bonds_at_the_saddle": "C–H 1.64 Å", "log10_prefactor": 14.1}], "CH3*": [{"step": "CH3* → CH2* + H*", "rev-vdW-DF2": [0.15, 0.98, 3.3, 4.8, 5.8], "r²SCAN+rVV10": [0.12, 0.95, 3.6, 5.0, 6.0], "optB88-vdW": [0.17, 1.08, 2.2, 3.9, 5.1], "RPBE": [0.5, 1.29, 0.0, 2.0, 3.5], "bonds_at_the_saddle": "C–H 1.68 Å", "log10_prefactor": 13.3}, {"step": "CH3* → CH3(g)", "values": "as above"}]}, "the_precursor_alone": {"about": "One dose and purge of the precursor on the clean face at 400 °C, in rev-vdW-DF2's simulation.", "gases_given_off_less_taken_up_per_nm2": {"H2(g)": 3.6, "TiCpCl3(g)": -3.5, "AlCl3(g)": 2.1, "TiCl4(g)": 0.91, "AlCp(g)": 0.51, "AlCl(g)": 0.49, "TiCl3(g)": 0.0071}, "left_on_each_nm2": {"CCC*": 1.8, "Ti(cyclo[CCHCHCHCH])*": 1.5, "C*": 0.23}, "one_of_its_routes": "Al3Ti(s) + TiCpCl3(g) → TiAl2(s) + Ti(cyclo[CCHCHCHCH])* + AlCl3(g) + 1/2 H2(g)", "steps": [{"step": "TiCpCl3(g) → TiCpCl3*", "values": "as above"}, {"step": "TiCpCl3* → TiCpCl2* + Cl*", "values": "as above"}, {"step": "TiCpCl2* → TiCpCl* + Cl*", "values": "as above"}, {"step": "TiCpCl* → Ti(Cp)* + Cl*", "values": "as above"}, {"step": "Ti(Cp)* → Ti(cyclo[CCHCHCHCH])* + H*", "values": "as above"}, {"step": "2 H* → H2*", "times": "1/2", "values": "as above"}, {"step": "H2* → H2(g)", "times": "1/2", "values": "as above"}, {"step": "Al3Ti(s) → TiAl2(s) + Al*", "reaction_energy_eV": {"rev-vdW-DF2": 0.32, "r²SCAN+rVV10": 0.39, "RPBE": 0.32}}, {"step": "Al* + Cl* → AlCl*", "values": "as above"}, {"step": "AlCl* + Cl* → AlCl2*", "rev-vdW-DF2": [-0.34, 0.02, 12.2, 12.2, 12.2], "r²SCAN+rVV10": [-0.35, 0.05, 11.9, 12.0, 12.0], "optB88-vdW": [-0.34, 0.02, 12.2, 12.2, 12.3], "RPBE": [-0.27, 0.07, 11.7, 11.8, 11.9], "bonds_at_the_saddle": "Al–Cl 3.19 Å", "log10_prefactor": 12.4}, {"step": "AlCl2* + Cl* → AlCl3*", "rev-vdW-DF2": [-0.2, 0.04, 11.8, 11.9, 11.9], "r²SCAN+rVV10": [-0.23, 0.05, 11.6, 11.7, 11.8], "optB88-vdW": [-0.22, 0.03, 11.8, 11.9, 11.9], "RPBE": [-0.14, 0.11, 11.0, 11.2, 11.4], "bonds_at_the_saddle": "Al–Cl 3.10 Å", "log10_prefactor": 12.2}, {"step": "AlCl3* → AlCl3(g)", "rev-vdW-DF2": [2.06, 2.06, -4.8, -1.2, 1.4], "r²SCAN+rVV10": [2.14, 2.14, -5.7, -1.9, 0.8], "optB88-vdW": [2.05, 2.05, -4.6, -1.0, 1.5], "RPBE": [1.22, 1.22, 4.2, 6.3, 7.7], "log10_prefactor": 17.0}]}, "by_thermodynamics": {"about": "Each reactant's most favourable overall reaction by itself or with the film, whatever its rate, among the calculated solids and this network's gases, by rev-vdW-DF2's free energy at 300 °C.", "TiCpCl3": {"reaction": "4 Al3Ti(s) + TiCpCl3(g) → AlCl3(s) + 5 TiC(s) + 11 Al(s) + 5/2 H2(g)", "electronic energy, and free energy at 200, 300 and 400 °C with each gas at 1 bar, in eV": {"rev-vdW-DF2": [-3.36, -4.58, -4.71, -4.83], "r²SCAN+rVV10": [-3.48, -4.7, -4.83, -4.95], "optB88-vdW": [-3.68, -4.91, -5.03, -5.16], "RPBE": [-0.42, -1.65, -1.77, -1.9]}, "agreement": "The functionals agree on the sign at 300 °C, where they differ by up to 3.26 eV, or 80% of its mean size."}, "Al(CH3)2Cl": {"reaction": "2 Al3Ti(s) + Al(CH3)2Cl(g) → 1/3 AlCl3(s) + 2 TiC(s) + 20/3 Al(s) + 3 H2(g)", "electronic energy, and free energy at 200, 300 and 400 °C with each gas at 1 bar, in eV": {"rev-vdW-DF2": [-0.1, -1.39, -1.55, -1.71], "r²SCAN+rVV10": [0.02, -1.27, -1.43, -1.59], "optB88-vdW": [-0.08, -1.37, -1.53, -1.69], "RPBE": [1.24, -0.05, -0.2, -0.37]}, "agreement": "The functionals agree on the sign at 300 °C, where they differ by up to 1.35 eV, or 115% of its mean size."}, "H2": "none"}, "decomposition_in_the_gas": {"method": "Single points in Gaussian bases in our DFT code, on PBE0-D3(BJ) structures, for the single steps that a search with the learned potential OrbMol-v2 found likeliest. Saddles have transition-state theory's rates, and bonds that break without one a ceiling, from rejoining at every collision. The rates are for 10 Pa of the vapour in 100 Pa of N2, and are forward ones alone, so less is lost where the products rejoin. Surfaces, chains and routes of several steps aren't counted, and can be far faster. Against 5 measured rates of silanes' and aluminium alkyls' eliminations at high pressure, the rates were off by a mean factor of 18.1 in ωB97M-V, 19.8 in PBE0-D3(BJ) and 86.0 in r²SCAN-D4. As free-energy barriers, in ωB97M-V, 8 differences between them of over 0.2 eV (0.68 on average) were 29% off, and 100% had the right sign. So ωB97M-V missed our pass mark (tenfold, with differences under 50% off and 85% right in sign). No transition metal's rate was checked, nor the slowing at low pressure. These rates aren't in the simulation.", "TiCpCl3": {"fastest_at_400_°C": "TiCpCl3 → TiCl3 + Cp", "doubts": ["Some of these results are doubtful; see the notes after them."], "log10 of a ceiling on the calculated channels' forward rate per second at 200, 300 and 400 °C": {"ωB97M-V": [-12.3, -6.8, -3.0], "PBE0-D3(BJ)": [-13.6, -7.9, -3.9], "r²SCAN-D4": [-15.0, -9.1, -4.9], "ωB97M(2)": [-17.0, -10.7, -6.3], "CCSD(T)": [-16.8, -10.5, -6.1]}, "notes_on_the_results": {"doubts": ["ωB97M-V's energy of TiCpCl3 → TiCl3 + Cp is 40 kJ/mol below CCSD(T)'s 346 (both electronic), so the main value is unsure."]}}, "Al(CH3)2Cl": {"fastest_at_400_°C": "Al(CH3)2Cl → Al(CH3)Cl + CH3", "doubts": ["Some of these results are doubtful; see the notes after them."], "log10 of a ceiling on the calculated channels' forward rate per second at 200, 300 and 400 °C": {"ωB97M-V": [-21.8, -14.8, -9.9], "PBE0-D3(BJ)": [-19.4, -12.7, -8.2], "r²SCAN-D4": [-18.0, -11.5, -7.2], "ωB97M(2)": [-21.3, -14.4, -9.6], "CCSD(T)": [-20.6, -13.8, -9.1]}, "notes_on_the_results": {"doubts": ["The splitting of Al2(CH3)4Cl2 isn't counted as decomposition. In ωB97M-V, 0.942% of the formula units in 10 Pa are single Al(CH3)2Cl at 100 °C, and 100% at 400 °C. The total lacks their reactions with each other, and the oligomers' own channels."]}}, "H2": {"fastest_at_400_°C": "H2 → 2 H", "log10 of a ceiling on the calculated channels' forward rate per second at 200, 300 and 400 °C": {"ωB97M-V": [-39.8, -31.6, -25.8], "PBE0-D3(BJ)": [-38.0, -30.1, -24.5], "r²SCAN-D4": [-39.4, -31.3, -25.6], "ωB97M(2)": [-39.8, -31.6, -25.8], "CCSD(T)": [-40.2, -31.9, -26.1]}}}}, "simulated_growth": {"about": "Simulated every 25 °C. Growth is the metal's atoms a nm² in the last cycle, and counts from 0.15. It's unlimited, as in chemical vapour deposition, if it's over 30 or if a dose of the precursor by itself still deposits over a quarter as much after 200 to 1,900 s of it, on the shared steps, which lack any traps or routes that this cycle's add. That deposit may then still be changing, by tenfold or more. What one reactant deposits otherwise is named at about that share, and etching is a net loss of the metal. Such rates assume an endless supply of gas. Self-limited growth needn't be saturated, since the cycle may clear the residues that stop a reactant by itself. A window is where growth is self-limited, the metal's share of the deposit is within 9 at.% of the film's, the precursor doesn't go on depositing with its residues, and no foreign solid is named. One is named only if it's favoured at the end of every dose (in unlimited growth, of the precursor's), among the elements and the incomplete set of compounds, nearly all binary, that were calculated. The face also has to hold over one atom a nm² of each of its foreign elements, even if only in whole ligands, so a solid may be favoured within a window too. Of several, the one that gains most for each of its atoms is named, though another may be more stable. All four functionals put every checked deposition from a halide, a carbonyl or RuO4 too far uphill, by about half of its enthalpy's mean size, so a lack of growth, or etching, may be false even where they agree.", "doubt": "The precursor's carbon has no sink in the model's main runs, so any that stays shuts the face, and limits the growth by assumption. A lack of deposition by the precursor alone, or a window's upper end, is therefore no sign that it's stable. In the other limit, if its carbon can also become graphite with no barrier, which may be too easy, the precursor alone first goes on depositing at 350 °C in rev-vdW-DF2. Only bare C atoms and chains become graphite, so any other fragments can jam the face, and delay that by over 100 K. Near or below the simulated amounts of C*, DFT's layers rebuild the face or react, so their saturation is unsure, and a real face may go on reacting.", "rev-vdW-DF2": {"outcomes": {"50 to 250 °C": "no growth of Al3Ti, with solid TiC favoured", "275 to 475 °C": "no growth of Al3Ti, with solid C favoured", "500 to 625 °C": "no growth of Al3Ti, with solid TiC favoured", "650 °C": "self-limited growth, with solid TiC favoured"}, "°C": [100, 150, 200, 250, 300, 350, 400], "Ti in a cycle": [0, 0, 0, 0, 0, 0, 0], "Al in a cycle": [0, 0, -0.018, 0, 0, 0, 0], "Ti from the precursor alone, with no sink for its carbon": [0, 0, 0, 0, 0, 0.028, 0], "Ti from the precursor alone, if its residues can form solids, and its carbon graphite, with no barrier": [0, 0, 0, 0, 0, 0.22, 6.1], "still_changing_in_the_last_cycle": "175 to 200 °C", "C left in broken ligands by its first dose": [0, 0, 0.53, 1.9, 6.0, 11, 13], "at_400_°C_where_the_cycles_give_no_growth": {"left_on_each_nm2": {"Al*": 7.8, "CCC*": 5.4, "Al(CH3)*": 0.72}}}, "r²SCAN+rVV10": {"outcomes": {"50 to 225 °C": "no growth of Al3Ti, with solid TiC favoured", "250 °C": "no growth of Al3Ti, with solid C favoured", "275 °C": "no growth of Al3Ti, with solid C favoured; the co-reactant by itself, from the clean face, goes on depositing its own metal", "300 to 525 °C": "the cycles deposit an excess of the co-reactant's metal, with solid C favoured; the co-reactant by itself, from the clean face, goes on depositing its own metal", "550 °C": "the cycles deposit an excess of the co-reactant's metal, with solid C favoured", "575 to 650 °C": "the cycles deposit an excess of the co-reactant's metal, with solid Al4C3 favoured"}, "°C": [100, 150, 200, 250, 300, 350, 400], "Ti in a cycle": [0, 0, 0, 0, 0, 0, 0], "Al in a cycle": [0, 0, 0, 0.067, 2.2, 23, 88], "Ti from the precursor alone, with no sink for its carbon": [0, 0, 0, 0, 0, 0, 0.013], "Ti from the precursor alone, if its residues can form solids, and its carbon graphite, with no barrier": [0, 0, 0, 0, 0, 0.01, 1.2], "atoms from Al(CH3)2Cl alone, in one dose after a long exposure of the clean face": [0, 0, 0, 0.13, 1.7, 17, 17], "still_changing_in_the_last_cycle": "250 and 400 °C", "C left in broken ligands by its first dose": [0, 0, 0, 1.1, 2.3, 7.0], "at_275_°C_where_the_cycles_give_no_growth": {"left_on_each_nm2": {"Al(CH3)*": 5.1, "CCC*": 5.0, "Al*": 4.6, "Ti(Cp)*": 0.26}, "most_limiting_step": "The face is still slowly filling with C, of which the doses remove less than they bring."}}, "optB88-vdW": {"outcomes": {"50 to 400 °C": "no growth of Al3Ti, with solid TiC favoured", "425 °C": "no growth of Al3Ti, with solid C favoured", "450 to 650 °C": "no growth of Al3Ti, with solid TiC favoured"}, "°C": [100, 150, 200, 250, 300, 350, 400], "Ti in a cycle": [0, 0, 0, 0, 0, 0, 0], "Al in a cycle": [0, -0.019, -0.012, -0.016, 0, 0, 0], "Ti from the precursor alone, with no sink for its carbon": [0, 0, 0, 0, 0.0059, 0.009, 0], "Ti from the precursor alone, if its residues can form solids, and its carbon graphite, with no barrier": [0, 0, 0, 0, 0.01, 0.25, 6.7], "still_changing_in_the_last_cycle": "225 to 275 °C", "where_the_film_loses_almost_only_Al,_which_can't_last": "150 to 200 °C", "C left in broken ligands by its first dose": [0, 0.0061, 0.47, 0.91, 3.7, 9.8, 14], "at_400_°C_where_the_cycles_give_no_growth": {"left_on_each_nm2": {"CCC*": 5.4, "Al*": 4.8, "Al(CH3)*": 0.54}}}, "RPBE": {"outcomes": {"50 to 100 °C": "no growth of Al3Ti, with solid TiC favoured", "125 to 150 °C": "no growth of Al3Ti", "175 to 275 °C": "no growth of Al3Ti, with solid TiC favoured", "300 to 475 °C": "no growth of Al3Ti, with solid C favoured", "500 to 625 °C": "no growth of Al3Ti, with solid TiC favoured", "650 °C": "no growth of Al3Ti"}, "°C": [100, 150, 200, 250, 300, 350, 400], "Ti in a cycle": [0, -0.011, -0.023, 0, 0, 0, 0], "Al in a cycle": [-0.022, -0.038, -0.071, 0, 0, 0, 0], "Ti from the precursor alone, with no sink for its carbon": [0, 0, 0, 0, 0, 0, 0], "Ti from the precursor alone, if its residues can form solids, and its carbon graphite, with no barrier": [0, 0, 0, 0, 0, 0, 0], "still_changing_in_the_last_cycle": "125 and 200 °C", "where_the_film_loses_almost_only_Al,_which_can't_last": "75 to 100 °C", "C left in broken ligands by its first dose": [0, 0, 0, 0, 0, 0, 0], "at_400_°C_where_the_cycles_give_no_growth": {"left_on_each_nm2": {"Al*": 6.4, "CCC*": 5.4}}}, "rev-vdW-DF2, if every adsorbate crowds every other": {"50 to 650 °C": "no growth of Al3Ti, with solid TiC favoured"}, "rev-vdW-DF2, if a metal atom can join or leave the film with one halogen, as at a kink": {"50 to 250 °C": "no growth of Al3Ti, with solid TiC favoured", "275 to 475 °C": "no growth of Al3Ti, with solid C favoured", "500 to 625 °C": "no growth of Al3Ti, with solid TiC favoured", "650 °C": "self-limited growth, with solid TiC favoured"}}, "one_simulated_cycle": {"about": "Only the largest amounts are given.", "doses": [{"dose": "TiCpCl3", "gases_given_off_less_taken_up": {"AlCl(g)": 0.55, "H2(g)": 0.44, "AlCp(g)": 0.0058}, "left_after_its_purge": {"CCC*": 5.3, "Al*": 3.9, "C*": 0.081}, "change_in_solids": {"Al3Ti(s)": 0.16, "Al(s)": -0.026, "TiAl2(s)": 0.023}}, {"dose": "Al(CH3)2Cl", "gases_given_off_less_taken_up": {"CH3(g)": 2400, "Al(CH3)2Cl(g)": -1200, "AlCl(g)": 1200, "Al(CH3)Cl2(g)": 4.1, "Al(CH3)3(g)": 2.7, "AlH(CH3)2(g)": 0.36, "H2(g)": 0.072}, "left_after_its_purge": {"CCC*": 5.4, "Al*": 5.0}, "change_in_solids": {"Al(s)": 0.03}}, {"dose": "H2", "gases_given_off_less_taken_up": {"H2(g)": -0.53, "C2H2(g)": 0.52, "CH3(g)": 0.011}, "left_after_its_purge": {"CCC*": 5.0, "Al*": 5.0, "C*": 0.23}, "change_in_solids": {}}]}, "simulated_window_up_to_400_°C": {"rev-vdW-DF2": "none", "r²SCAN+rVV10": "none", "optB88-vdW": "none", "RPBE": "none", "agreement": "No functional has one.", "rev-vdW-DF2, if every adsorbate crowds every other": "none", "rev-vdW-DF2, if a metal atom can join or leave the film with one halogen, as at a kink": "none"}}